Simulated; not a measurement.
{"material": "amorphous SiO₂/largely crystalline HfO₂ with an oxide layer of 50% Be and 50% Mg", "family": "dipole layers between amorphous silica and largely crystalline hafnia", "design": {"dopant": "Mg", "codopant": "Be", "share": 50}, "added_cations_1e14_per_cm2": {"Be": 3.63, "Mg": 3.63}, "method": "Learned potentials made this structure. NEP89 quenched the two films, and PET-MAD relaxed them, and then, with every mass set to 25 u, melted the middle of the stack at 5000 K, held it at 3200 K for 4.5 ps, cooled it to 1400 K in 9 ps and then to 100 K, and relaxed it. r²SCAN at 500 eV (PAW, Γ point, dipole correction) then relaxed it for up to 12 steps, towards 0.12 eV/Å. Atoms tagged 0 stayed where the potentials put them, and those tagged 2 moved as one body. The undoped stacks' and crystalline oxides' values were calculated beforehand in the DFT code, with the same PAW files. A threshold shift is the vacuum step of a blank, which is the same stack with a layer of HfO₂, less this stack's.", "check_against_measurements": "This method missed its check: for six elements, differences between mean shifts were 0.32 V off, where 0.25 was allowed and predicting no change gives 0.44. That supports a large change's direction, and not its size. The other quantities are unchecked. No measured shift was compared for Be.", "limits": "There is no silicon channel, gate metal or fixed charge, and the layer was put at the interface by hand. The potentials have no explicit long-range electrostatics. PET-MAD's energies favour large dipoles more than r²SCAN's do, so it probably exaggerates differences between layers. The slab's free faces can set its gap. The melt's height is fixed by an assumed volume for each oxide, which the added thickness mostly repeats.", "note": "This is one small glass. Its step scatters from glass to glass by 0.6 to 1.2 V, depending on the layer, so only the mean of many is a prediction. A state's shares are as the DFT code divides it among the atoms, and another division would give other shares.", "zero_of_the_shifts": "The blank only adds HfO₂ to HfO₂, which should shift nothing, yet its vacuum step lies 0.26 ± 0.05 V from that of the stack with no layer, for an unknown cause. So the zero of these shifts is unsure by about that much, and those from the blank were mostly more negative than the measured ones. This layer's mean shift is negative from the blank and positive from the stack with no layer, so the calculation doesn't show which way it moves a threshold.", "threshold_shift_of_all_cells_V": {"mean": -0.134, "standard_error": 0.073, "cells": 125, "mean_from_the_stack_with_no_layer": 0.137}, "r2SCAN": {"vacuum_step_hafnia_less_silica_eV": -0.92, "slab_gap_eV": 4.262, "highest_filled_state_shares": {"O": 0.95, "Si": 0.0, "Hf": 0.05, "Be": 0.0, "Mg": 0.0}, "lowest_empty_state_shares": {"O": 0.54, "Si": 0.03, "Hf": 0.37, "Be": 0.04, "Mg": 0.03}, "threshold_shift_V": -0.724, "largest_force_left_eV_per_angstrom": 0.103, "dopants": {"Be": {"effective_coordination_number": 2.89, "oxygen_bond_angstrom": 1.548, "share_of_its_oxygens_on_Si": 0.8, "share_of_its_oxygens_on_Hf": 0.1}, "Mg": {"effective_coordination_number": 4.47, "oxygen_bond_angstrom": 2.051, "share_of_its_oxygens_on_Si": 0.38, "share_of_its_oxygens_on_Hf": 0.69}}, "Si_O_Si_bridges": 40, "oxygens_on_one_Si": 16, "O_O_bonds": 0}, "structure_from_the_learned_potentials": {"cell_angstrom": [10.5, 10.5, 28.0], "elements": "O Si Si O O Si Si O O Si O O Si O O O O O Si O O O O O O O O O Si O O Si O O O Si Si O O O Si O O O Si O O Si O O Si Si Si O Si O O O O Si O O Si Si Si O Si Si O O O O O O Hf O Hf Hf O O O O Hf Hf O Hf O O O O O O Hf Hf O O Hf Hf O O Hf O O Hf Hf O O O O Hf Hf O O Hf O O Hf O O O O O Hf O O Hf O Hf O Hf O O O O Hf O O O Hf O O O O Hf O Be O O O Mg Be O O Be Be O O Mg Mg Mg", "tags": "0111010000010110100011110101010100000000111101111010001110010101110110011122112221212211122212112211221222211112112111221212121112222212112211211111111111111111", "positions_angstrom": [[0.079, 10.281, 7.812], [7.15, 2.377, 13.909], [7.158, 5.944, 10.827], [1.271, 3.562, 9.964], [1.404, 2.57, 7.609], [7.084, 3.684, 9.115], [5.028, 10.358, 7.177], [2.867, 2.865, 5.498], [10.083, 4.404, 7.832], [9.795, 4.608, 6.221], [2.537, 8.238, 8.581], [8.389, 3.134, 9.911], [1.362, 2.436, 5.987], [2.138, 0.297, 15.414], [0.087, 1.742, 14.091], [9.0, 10.304, 5.653], [7.239, 7.525, 10.919], [5.268, 10.115, 8.756], [1.043, 3.939, 8.408], [8.203, 4.44, 5.87], [8.538, 9.176, 9.309], [5.709, 5.547, 11.587], [10.169, 3.346, 11.963], [0.889, 8.963, 10.376], [4.459, 1.349, 6.873], [7.729, 2.602, 12.413], [0.972, 0.906, 5.597], [6.631, 10.081, 10.978], [0.024, 10.211, 6.175], [1.857, 4.803, 12.246], [4.045, 9.175, 6.644], [3.7, 1.809, 12.044], [6.815, 3.069, 7.653], [0.403, 8.743, 5.654], [2.076, 5.134, 8.014], [9.358, 0.05, 8.865], [3.682, 5.298, 8.236], [0.218, 3.483, 5.46], [10.279, 6.094, 5.771], [7.656, 1.917, 5.534], [4.869, 4.331, 10.836], [3.557, 8.822, 14.26], [8.292, 5.11, 11.63], [10.274, 3.7, 16.065], [0.621, 7.326, 6.394], [3.908, 5.195, 9.85], [1.979, 2.073, 12.116], [5.105, 10.116, 10.395], [9.081, 9.23, 11.856], [2.228, 7.192, 6.183], [9.783, 2.278, 15.345], [4.264, 2.882, 6.344], [7.805, 0.562, 6.398], [8.265, 0.832, 7.944], [8.652, 3.514, 11.475], [5.799, 3.294, 10.035], [7.102, 5.337, 9.296], [6.435, 10.212, 6.394], [4.238, 3.925, 7.602], [2.076, 9.55, 14.416], [4.31, 6.599, 7.482], [1.143, 6.444, 10.15], [3.308, 7.849, 7.192], [1.199, 3.476, 11.557], [1.11, 7.777, 9.265], [9.936, 0.647, 10.228], [7.058, 3.302, 6.082], [7.894, 9.035, 10.815], [2.761, 7.007, 12.268], [5.545, 3.432, 5.465], [0.199, 7.421, 7.978], [4.09, 3.388, 11.888], [1.279, 6.228, 16.419], [2.596, 3.672, 14.925], [4.133, 3.824, 21.014], [0.251, 3.827, 22.488], [5.062, 9.003, 18.085], [7.106, 7.693, 15.863], [5.548, 5.579, 20.531], [3.019, 5.574, 20.726], [2.693, 0.322, 22.537], [10.251, 8.384, 17.767], [6.797, 2.073, 22.114], [1.711, 4.233, 16.502], [8.27, 5.574, 20.726], [6.798, 9.072, 22.115], [1.864, 2.608, 17.61], [5.158, 7.364, 16.618], [6.106, 4.728, 16.46], [7.942, 7.322, 22.538], [5.502, 3.827, 22.486], [5.546, 2.077, 20.529], [4.58, 4.046, 15.351], [1.548, 9.071, 22.116], [6.852, 0.828, 14.196], [9.532, 3.7, 18.687], [1.548, 5.573, 22.117], [4.134, 7.324, 21.016], [6.995, 8.944, 17.509], [7.254, 2.646, 17.741], [1.547, 2.073, 22.114], [0.252, 0.326, 22.488], [8.274, 2.864, 15.002], [9.385, 3.824, 21.014], [9.384, 7.325, 21.015], [0.251, 7.328, 22.49], [0.297, 2.078, 20.531], [9.331, 0.403, 18.97], [2.942, 8.752, 17.371], [10.188, 7.523, 16.076], [5.358, 5.65, 18.254], [3.02, 9.073, 20.726], [5.837, 3.285, 14.068], [8.178, 4.37, 17.22], [7.943, 0.322, 22.537], [1.543, 0.368, 18.452], [5.268, 10.206, 14.438], [4.605, 3.876, 18.92], [2.692, 7.32, 22.539], [3.019, 2.075, 20.725], [7.336, 5.758, 18.325], [8.269, 9.074, 20.726], [2.952, 0.804, 17.135], [2.694, 3.823, 22.54], [8.727, 8.827, 15.579], [9.383, 0.324, 21.013], [9.729, 1.214, 16.573], [5.517, 2.228, 18.374], [4.431, 0.414, 18.759], [4.133, 0.324, 21.014], [5.501, 0.328, 22.487], [0.299, 5.578, 20.532], [8.27, 2.075, 20.724], [5.501, 7.327, 22.49], [3.131, 7.199, 16.024], [0.298, 9.077, 20.53], [3.55, 5.323, 16.908], [4.841, 10.261, 16.336], [6.798, 5.573, 22.116], [5.548, 9.077, 20.532], [4.431, 7.306, 18.977], [4.381, 2.373, 16.671], [7.944, 3.823, 22.539], [0.036, 1.873, 18.421], [3.863, 5.95, 14.306], [10.21, 9.827, 11.008], [1.546, 10.115, 12.974], [4.12, 1.017, 13.358], [6.136, 8.348, 14.176], [1.312, 9.008, 18.772], [1.914, 6.118, 11.334], [8.585, 6.22, 15.988], [4.345, 8.945, 11.243], [2.803, 5.738, 13.195], [1.089, 1.133, 13.184], [4.199, 0.972, 10.751], [1.28, 8.255, 14.972], [2.418, 8.873, 11.586], [4.679, 7.519, 12.85], [8.847, 9.911, 17.369]]}, "structure_after_r2SCAN": {"cell_angstrom": [10.5, 10.5, 28.0], "elements": "O Si Si O O Si Si O O Si O O Si O O O O O Si O O O O O O O O O Si O O Si O O O Si Si O O O Si O O O Si O O Si O O Si Si Si O Si O O O O Si O O Si Si Si O Si Si O O O O O O Hf O Hf Hf O O O O Hf Hf O Hf O O O O O O Hf Hf O O Hf Hf O O Hf O O Hf Hf O O O O Hf Hf O O Hf O O Hf O O O O O Hf O O Hf O Hf O Hf O O O O Hf O O O Hf O O O O Hf O Be O O O Mg Be O O Be Be O O Mg Mg Mg", "tags": "0111010000010110100011110101010100000000111101111010001110010101110110011122112221212211122212112211221222211112112111221212121112222212112211211111111111111111", "positions_angstrom": [[0.079, 10.281, 7.812], [7.185, 2.382, 13.803], [7.176, 5.965, 10.797], [1.307, 3.55, 9.948], [1.404, 2.57, 7.609], [7.112, 3.711, 9.096], [5.028, 10.358, 7.177], [2.867, 2.865, 5.498], [10.083, 4.404, 7.832], [9.795, 4.608, 6.221], [2.537, 8.238, 8.581], [8.442, 3.173, 9.849], [1.362, 2.436, 5.987], [2.14, 0.322, 15.278], [0.081, 1.738, 13.946], [9.0, 10.304, 5.653], [7.24, 7.543, 10.909], [5.268, 10.115, 8.756], [1.043, 3.939, 8.408], [8.203, 4.44, 5.87], [8.539, 9.176, 9.296], [5.729, 5.569, 11.555], [10.195, 3.399, 11.925], [0.894, 8.958, 10.36], [4.459, 1.349, 6.873], [7.77, 2.57, 12.308], [0.972, 0.906, 5.597], [6.668, 10.118, 10.965], [0.024, 10.211, 6.175], [1.872, 4.825, 12.216], [4.045, 9.175, 6.644], [3.725, 1.829, 12.007], [6.815, 3.069, 7.653], [0.403, 8.743, 5.654], [2.076, 5.134, 8.014], [9.358, 0.05, 8.865], [3.682, 5.298, 8.236], [0.218, 3.483, 5.46], [10.279, 6.094, 5.771], [7.656, 1.917, 5.534], [4.897, 4.347, 10.815], [3.591, 8.838, 14.148], [8.3, 5.121, 11.6], [10.328, 3.71, 15.911], [0.621, 7.326, 6.394], [3.923, 5.204, 9.841], [2.013, 2.092, 12.076], [5.144, 10.143, 10.384], [9.104, 9.214, 11.842], [2.228, 7.192, 6.183], [9.807, 2.299, 15.205], [4.264, 2.882, 6.344], [7.805, 0.562, 6.398], [8.265, 0.832, 7.944], [8.686, 3.531, 11.42], [5.842, 3.317, 10.03], [7.117, 5.364, 9.264], [6.435, 10.212, 6.394], [4.238, 3.925, 7.602], [2.114, 9.564, 14.296], [4.31, 6.599, 7.482], [1.103, 6.429, 10.131], [3.308, 7.849, 7.192], [1.228, 3.494, 11.539], [1.105, 7.77, 9.26], [9.945, 0.639, 10.226], [7.058, 3.302, 6.082], [7.911, 9.045, 10.808], [2.792, 7.017, 12.176], [5.545, 3.432, 5.465], [0.199, 7.421, 7.978], [4.102, 3.41, 11.852], [1.332, 6.246, 16.263], [2.629, 3.712, 14.778], [4.168, 3.832, 20.842], [0.286, 3.835, 22.316], [5.109, 9.011, 17.942], [7.15, 7.623, 15.745], [5.583, 5.587, 20.359], [3.053, 5.582, 20.554], [2.728, 0.331, 22.365], [10.28, 8.358, 17.617], [6.831, 2.081, 21.942], [1.753, 4.254, 16.361], [8.305, 5.582, 20.554], [6.832, 9.081, 21.942], [1.902, 2.608, 17.446], [5.188, 7.38, 16.482], [6.155, 4.812, 16.255], [7.977, 7.33, 22.366], [5.536, 3.835, 22.314], [5.58, 2.085, 20.357], [4.624, 4.049, 15.219], [1.582, 9.08, 21.944], [6.9, 0.839, 14.127], [9.561, 3.713, 18.523], [1.582, 5.581, 21.945], [4.169, 7.332, 20.843], [7.031, 8.925, 17.366], [7.258, 2.699, 17.563], [1.582, 2.081, 21.942], [0.286, 0.335, 22.316], [8.303, 2.912, 14.879], [9.419, 3.832, 20.842], [9.418, 7.334, 20.842], [0.286, 7.336, 22.318], [0.331, 2.086, 20.359], [9.364, 0.402, 18.796], [2.979, 8.776, 17.217], [10.232, 7.521, 15.915], [5.394, 5.664, 18.092], [3.054, 9.081, 20.554], [5.875, 3.293, 13.922], [8.24, 4.397, 17.055], [7.978, 0.331, 22.365], [1.565, 0.372, 18.289], [5.337, 10.184, 14.325], [4.65, 3.883, 18.746], [2.727, 7.329, 22.367], [3.054, 2.084, 20.553], [7.379, 5.815, 18.125], [8.304, 9.083, 20.554], [2.984, 0.819, 16.992], [2.728, 3.831, 22.368], [8.74, 8.793, 15.44], [9.418, 0.333, 20.841], [9.744, 1.226, 16.42], [5.551, 2.235, 18.222], [4.456, 0.425, 18.604], [4.167, 0.333, 20.841], [5.536, 0.336, 22.315], [0.333, 5.586, 20.36], [8.304, 2.083, 20.552], [5.535, 7.335, 22.318], [3.173, 7.216, 15.897], [0.332, 9.085, 20.358], [3.597, 5.327, 16.772], [4.881, 10.276, 16.198], [6.833, 5.581, 21.944], [5.583, 9.085, 20.359], [4.454, 7.307, 18.811], [4.427, 2.39, 16.512], [7.978, 3.831, 22.367], [0.071, 1.873, 18.258], [3.933, 5.977, 14.182], [10.24, 9.827, 11.02], [1.588, 10.13, 12.853], [4.153, 1.029, 13.31], [6.174, 8.319, 14.068], [1.34, 9.013, 18.604], [1.894, 6.132, 11.308], [8.667, 6.186, 15.814], [4.4, 8.96, 11.215], [2.847, 5.755, 13.116], [1.138, 1.136, 13.111], [4.228, 0.996, 10.715], [1.309, 8.272, 14.823], [2.479, 8.885, 11.506], [4.728, 7.499, 12.778], [8.874, 9.901, 17.197]]}, "run_times": ["melt and quench of 2 cells with the learned potential PET-MAD, 64 runs (160 atoms): 2,148 to 7,943 s each on 4 vCPUs (AMD EPYC, Intel Xeon).", "r²SCAN relaxation, 126 runs (160 atoms): 101 to 791 s each on 16 vCPUs (AMD EPYC, Intel Xeon).", "HSE06 single point, 4 runs (160 atoms): 426 to 880 s each on 16 vCPUs (AMD EPYC, Intel Xeon)."]}